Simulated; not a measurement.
{"formula": "Mg2Mn3O7", "space_group": "P-1", "property": "band gap and magnetic moments under pressure", "method": {"name": "r²SCAN+U (U = 1.7 eV on Mn), from cells of slightly less and more volume with the shape and atoms relaxed, at 0 K", "program": "dft", "known_error": "In our tests of r²SCAN on nine mostly stiff crystals without moments, the gap's dE/d ln V was on average 1.0 eV from the measured one and its dE/dP 7 meV per GPa, though a soft crystal's error per GPa can be many times that, and those tests say nothing of a magnet's slopes."}, "notes": ["The remaining notes are on the crystal's structure and ground state.", "In our tests on oxides, the gap in r²SCAN with a U missed measured ones by 0.5 eV on average, and was about as often too wide as too narrow.", "r²SCAN+U can choose the wrong magnetic order, or give one to a crystal that really has none."], "values": {"gap_slope_with_pressure_meV_per_GPa": null, "gap_slope_with_log_volume_eV": null, "least_direct_gap_slope_with_log_volume_eV": null, "log_moment_slope_with_log_volume": null, "hydrostatic_bulk_modulus_GPa": null}, "structure": {"cell": {"a": 6.024, "b": 6.471, "c": 7.727, "alpha": 114.34, "beta": 98.19, "gamma": 104.45}, "sites": [["Mg", "2i", 0.1606, 0.1617, 0.4363], ["Mg", "2i", 0.3215, 0.1939, 0.0334], ["Mn", "2i", 0.0792, 0.5831, 0.7264], ["Mn", "2i", 0.2238, 0.7142, 0.1433], ["Mn", "2i", 0.3588, 0.86, 0.5786], ["O", "2i", 0.0837, 0.7969, 0.3769], ["O", "2i", 0.0994, 0.3754, 0.0888], ["O", "2i", 0.168, 0.9243, 0.7561], ["O", "2i", 0.2299, 0.5241, 0.5181], ["O", "2i", 0.3498, 0.6372, 0.9328], ["O", "2i", 0.352, 0.0658, 0.2319], ["O", "2i", 0.463, 0.1818, 0.6137]], "relaxed_in": "r²SCAN+U (U = 1.7 eV on Mn)", "starting_structure": "a calculated one from the Materials Project"}, "ground_state": {"method": "r²SCAN+U", "program": "dft", "energy_above_hull_meV_per_atom": 51, "band_gap_eV": 0.92, "magnetic_order": "antiferromagnetic"}, "notes_on_the_results": {"notes": ["Under pressure the cell has a strain that costs next to nothing, so no slope is given."]}, "run_times": {"this_property": ["r²SCAN+U relaxation in a fixed cell, 7 runs (48 atoms, 96 k-points, spin-polarised): from 78 s (2 steps) to 14 min (7 steps) on 16 vCPUs, summing to 49 min."]}}